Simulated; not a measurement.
{"layers_of": "acac", "formula": "C5H7O2", "series": "Only the coverage changes.", "abbreviations": {"acac": "acetylacetonate, C5H7O2"}, "face": "Ru(10-11)", "about": "Part of a network of reactions for the thermal atomic layer deposition of Ru on itself. The slab was cut from the crystal at rev-vdW-DF2's lattice (a = 2.711, c = 4.276 Å), and is 6.5 Å thick, with its lowest 50% of atoms held. In rev-vdW-DF2 its surface energy is 10% above that of the lowest face that was tried, (0001). In rev-vdW-DF2's tests of this slab with Cl, CO and an adatom, a finer k-mesh than the energies' moved an energy of adsorption by up to 0.02 eV (1.0%), a wider cell (where the site was the same) by 0.008 eV (0.4%), and more held layers by 0.09 eV (4.8%), where the percentages are of those energies' mean size.", "method": "Plane-wave PAW DFT in our DFT code. rev-vdW-DF2 made the structures and vibrations, from starts that learned potentials proposed, and r²SCAN+rVV10, optB88-vdW and RPBE are single points on those structures. optB88-vdW is close kin to rev-vdW-DF2, so their agreement shows little. RPBE has no dispersion, so it binds large fragments too weakly, to the slab and to each other. A star marks what is adsorbed. Energies are electronic, with no zero-point energy unless they say so. PET-MAD ran with D3 dispersion. The slab is Ru96, with its lowest 48 atoms held, in a cell of 1.59 nm² by 27.5 Å, with a dipole correction. Its k-mesh is 2×2 shifted for structures and 2×2 shifted for energies, which are extrapolated from a Gaussian smearing of 0.2 eV. Each energy had a search for lower electronic states. rev-vdW-DF2's also tested for a magnet, and the other methods have spin only where it found one. Each layer is the lowest that was found with every copy whole and touching the slab, and with no atom of the slab over about 1.8 Å from its site. It has to repeat with the cell, so an order that doesn't fit is missed. Copies may not come within bonding distance, of about 1.25 single bonds, except by metal, Si or B atoms, or as bare P. Nothing here tests a layer against breaking up, or against a compound of the film. The cell holds only a few copies, and some counts can't pack evenly in it. So where the binding jumps, and by how much, depends on the cell as well as on the ligand. ", "known_errors": ["Against 9 binding energies of H, O and small molecules on Ru, Rh and Ir, derived from measurements, the mean absolute error was 0.33 eV (29% of the mean size) in rev-vdW-DF2, 0.49 (43%) in r²SCAN+rVV10, 0.33 (29%) in optB88-vdW and 0.29 (25%) in RPBE. In rev-vdW-DF2, all of them were too strong. RPBE's error is mostly that of NH₃ and two alkanes, which it binds too weakly or not at all. In rev-vdW-DF2, 7 differences between them of over 0.2 eV (0.61 on average) were 25% off, and 100% had the right sign. So rev-vdW-DF2 missed our pass mark (0.2 eV and 25%, with differences under 50% off and 85% right in sign). Trends between faces are barely tested. No measured case had a halogen, a precursor or a large ligand, or was on Mo or a compound.", "Against the 7 densest layers seen in vacuum on Ru and Rh, the mean absolute error was 0.10 of a layer (17% of the mean size) in rev-vdW-DF2, 0.14 (23%) in r²SCAN+rVV10, 0.10 (17%) in optB88-vdW and 0.08 (14%) in RPBE. Ours end where one more molecule binds by under 30 kT, partly at assumed temperatures, and Cl's and Br's were 56% and 31% too dense in rev-vdW-DF2, though slow sticking may limit the measured ones. Against 2 measured falls of binding with coverage on Ru, the mean absolute error was 0.18 eV (41% of the mean size) in rev-vdW-DF2, 0.15 (34%) in r²SCAN+rVV10, 0.18 (40%) in optB88-vdW and 0.07 (16%) in RPBE. So rev-vdW-DF2 met our pass mark (20% in the layers, and 0.2 eV and 50% in the falls). No measured case was of a large ligand, or on Mo or a compound.", "For 42 random fragments and faces, a search twice as long from another seed differed by 0.010 eV a copy on average over 216 counts (4% of their mean change with coverage), and 0.24 at worst, where no atom of the slab had moved by over 0.8 Å. Where one had, it was 0.037 eV a copy on average over 69 counts (11% of their mean change with coverage), and 0.23 at worst.", "In 54 random cases with no spin in the narrower cells, VASP's r²SCAN+rVV10 gave the changes in a copy's mean energy with coverage within 0.011 eV of this program's on average (2.4% of their mean size), and 0.05 eV at worst."], "search": "At each count the learned potential PET-MAD began 64 to 96 relaxations, of ordered and random arrangements and of changes to the lowest. Another learned potential also ranked the lowest, with short anneals. DFT relaxed up to 5 of each count, and a lower one may exist.", "reaction": "5 CH4(g) + 2 H2O(g) → acac* + 8.5 H2(g)", "how_to_read": "A further copy's energy is the mean for those added since the row before. Structures have z from the clean slab's highest atom, and leave out H. Distances between copies leave out H.", "clean_face_in_rev-vdW-DF2": {"sides_Å": [[12.7, 0.0], [-2.29, 12.49]], "repeats_of_its_smallest_cell": 12, "work_function_eV": 5.2, "highest_atoms_Å": "Ru 9.62 9.63 -2.27; Ru 3.27 9.63 -2.27; Ru 7.88 7.54 -2.27; Ru 1.53 7.54 -2.27; Ru 6.15 5.46 -2.27; Ru 10.76 3.38 -2.27; Ru -0.20 5.46 -2.27; Ru 4.41 3.38 -2.27; Ru 9.03 1.30 -2.27; Ru 2.68 1.30 -2.27; Ru 5.00 11.71 -2.27; Ru -1.34 11.71 -2.27; Ru 10.48 7.14 -1.95; Ru 4.13 7.14 -1.95; Ru 8.74 5.06 -1.95; Ru 2.39 5.06 -1.95; Ru 7.01 2.98 -1.95; Ru 11.62 0.90 -1.95; Ru 0.66 2.98 -1.95; Ru 5.27 0.90 -1.95; Ru 7.60 11.31 -1.95; Ru 1.25 11.31 -1.95; Ru 5.87 9.23 -1.95; Ru -0.48 9.23 -1.95; Ru 7.91 9.29 -0.28; Ru 1.56 9.29 -0.28; Ru 6.17 7.21 -0.28; Ru -0.18 7.21 -0.28; Ru 4.44 5.12 -0.28; Ru 9.05 3.04 -0.28; Ru 10.79 5.12 -0.28; Ru 2.70 3.04 -0.28; Ru 7.32 0.96 -0.28; Ru 0.97 0.96 -0.28; Ru 3.29 11.37 -0.28; Ru 9.64 11.37 -0.28; Ru 10.48 8.91 0.00; Ru 4.13 8.91 0.00; Ru 8.74 6.83 0.00; Ru 2.39 6.83 0.00; Ru 7.01 4.74 0.00; Ru 11.62 2.66 0.00; Ru 0.66 4.74 0.00; Ru 5.27 2.66 0.00; Ru 9.89 0.58 0.00; Ru 3.54 0.58 0.00; Ru 5.86 10.99 0.00; Ru -0.49 10.99 0.00"}, "layers": [{"copies": 1, "per_nm²": 0.6, "each_further_copy_eV": {"rev-vdW-DF2": 2.91, "r²SCAN+rVV10": 3.19, "optB88-vdW": 2.92, "RPBE": 5.69, "range": "2.78 eV, 76% of their mean size (0.28 eV without RPBE)", "signs": "agree"}, "in_rev-vdW-DF2": {"copies_by_their_bonds": {"C to 1 Ru (×3); C to 2 Ru; H to 1 Ru; O to 2 Ru (×2)": 1}, "bonds_to_the_slab_Å": {"C–Ru": "2.11 to 2.50", "H–Ru": "1.90", "O–Ru": "2.10 to 2.18"}, "mean_bader_charge_e": -1.04, "work_function_eV": 4.61, "largest_move_of_a_slab_atom_Å": 0.12, "structure_Å": "C 5.88 10.55 2.48; C 6.46 9.40 1.71; O 5.59 8.35 1.49; C 7.88 9.12 1.79; C 8.45 7.76 1.98; C 7.98 6.89 3.12; O 9.79 7.68 1.69"}}, {"copies": 2, "per_nm²": 1.3, "each_further_copy_eV": {"rev-vdW-DF2": 2.95, "r²SCAN+rVV10": 3.25, "optB88-vdW": 2.93, "RPBE": 5.79, "range": "2.86 eV, 77% of their mean size (0.32 eV without RPBE)", "signs": "agree"}, "mean_of_all_copies_eV": {"rev-vdW-DF2": 2.93, "r²SCAN+rVV10": 3.22, "optB88-vdW": 2.93, "RPBE": 5.74}, "in_rev-vdW-DF2": {"copies_by_their_bonds": {"C to 1 Ru (×3); C to 2 Ru; H to 1 Ru; O to 2 Ru (×2)": 2}, "bonds_to_the_slab_Å": {"C–Ru": "2.11 to 2.51", "H–Ru": "1.91", "O–Ru": "2.10 to 2.18"}, "to_the_nearest_other_copy_Å": "3.59", "mean_bader_charge_e": -1.09, "work_function_eV": 4.17, "largest_move_of_a_slab_atom_Å": 0.13, "structure_Å": "C 7.44 4.81 2.49; C 8.68 4.46 1.70; O 9.57 5.49 1.49; C 9.21 3.10 1.78; C 10.65 2.79 1.97; C 11.42 3.40 3.12; O 10.97 1.48 1.69; C 1.69 13.14 2.49; C 2.93 12.79 1.72; O 3.81 13.83 1.51; C 3.47 11.43 1.79; C 4.91 11.12 1.98; C 5.68 11.71 3.13; O 5.22 9.81 1.68"}}, {"copies": 3, "per_nm²": 1.9, "each_further_copy_eV": {"rev-vdW-DF2": 2.96, "r²SCAN+rVV10": 3.29, "optB88-vdW": 2.92, "RPBE": 5.88, "range": "2.96 eV, 79% of their mean size (0.37 eV without RPBE)", "signs": "agree"}, "mean_of_all_copies_eV": {"rev-vdW-DF2": 2.94, "r²SCAN+rVV10": 3.24, "optB88-vdW": 2.92, "RPBE": 5.79}, "in_rev-vdW-DF2": {"copies_by_their_bonds": {"C to 1 Ru (×3); C to 2 Ru; H to 1 Ru; O to 2 Ru (×2)": 3}, "bonds_to_the_slab_Å": {"C–Ru": "2.11 to 2.52", "H–Ru": "1.92", "O–Ru": "2.10 to 2.17"}, "to_the_nearest_other_copy_Å": "3.59", "mean_bader_charge_e": -1.12, "work_function_eV": 3.84, "largest_move_of_a_slab_atom_Å": 0.13, "structure_Å": "C 7.45 4.81 2.49; C 8.69 4.46 1.71; O 9.58 5.51 1.51; C 9.23 3.10 1.78; C 10.66 2.79 1.97; C 11.42 3.37 3.14; O 10.98 1.48 1.68; C 1.69 13.13 2.49; C 2.94 12.79 1.71; O 3.82 13.83 1.51; C 3.47 11.43 1.78; C 4.91 11.12 1.97; C 5.66 11.70 3.14; O 5.22 9.81 1.68; C -1.78 8.97 2.49; C -0.54 8.63 1.71; O 0.35 9.67 1.51; C 0.00 7.27 1.78; C 1.44 6.95 1.97; C 2.19 7.54 3.14; O 1.75 5.64 1.68"}}, {"copies": 4, "per_nm²": 2.5, "each_further_copy_eV": {"rev-vdW-DF2": 4.31, "r²SCAN+rVV10": 4.67, "optB88-vdW": 3.96, "RPBE": 7.31, "range": "3.35 eV, 66% of their mean size (0.71 eV without RPBE)", "signs": "agree"}, "mean_of_all_copies_eV": {"rev-vdW-DF2": 3.28, "r²SCAN+rVV10": 3.6, "optB88-vdW": 3.18, "RPBE": 6.17}, "in_rev-vdW-DF2": {"copies_by_their_bonds": {"C to 1 Ru (×2); O to 2 Ru (×2)": 2, "C to 1 Ru (×2); O to 1 Ru; O to 2 Ru": 1, "C to 1 Ru (×3); C to 2 Ru; H to 1 Ru; O to 2 Ru (×2)": 1}, "bonds_to_the_slab_Å": {"C–Ru": "2.11 to 2.46", "H–Ru": "1.92", "O–Ru": "2.04 to 2.19"}, "to_the_nearest_other_copy_Å": "3.05 to 3.34", "mean_bader_charge_e": -1.03, "work_function_eV": 3.64, "largest_move_of_a_slab_atom_Å": 0.15, "structure_Å": "C 8.16 -1.00 2.68; C 8.52 0.34 2.11; O 9.80 0.63 2.07; C 7.51 1.32 1.87; C 7.83 2.77 1.72; C 8.53 3.41 2.91; O 6.58 3.45 1.51; C 12.14 6.32 2.93; C 11.01 6.90 2.11; O 10.14 6.03 1.60; C 10.75 8.28 2.23; C 9.53 9.02 1.98; C 9.32 10.27 2.81; O 8.34 8.39 1.64; C 5.52 6.09 3.09; C 4.50 6.72 2.19; O 3.65 5.92 1.60; C 4.32 8.13 2.23; C 3.10 8.89 2.02; C 2.76 9.98 3.02; O 1.93 8.27 1.59; C -0.65 2.66 2.44; C 0.61 2.34 1.68; O 1.48 3.40 1.50; C 1.16 1.00 1.79; C 2.60 0.71 1.97; C 3.34 1.31 3.13; O 2.90 -0.60 1.68"}}, {"copies": 5, "per_nm²": 3.2, "each_further_copy_eV": {"rev-vdW-DF2": 4.8, "r²SCAN+rVV10": 5.4, "optB88-vdW": 4.3, "RPBE": 7.04, "range": "2.74 eV, 51% of their mean size (1.10 eV without RPBE)", "signs": "agree"}, "mean_of_all_copies_eV": {"rev-vdW-DF2": 3.58, "r²SCAN+rVV10": 3.96, "optB88-vdW": 3.41, "RPBE": 6.34}, "in_rev-vdW-DF2": {"copies_by_their_bonds": {"C to 1 Ru (×2); O to 2 Ru (×2)": 2, "C to 1 Ru; H to 1 Ru; O to 1 Ru (×2)": 2, "C to 1 Ru (×2); O to 1 Ru; O to 2 Ru": 1}, "bonds_to_the_slab_Å": {"C–Ru": "2.16 to 2.42", "H–Ru": "1.95 to 1.97", "O–Ru": "2.06 to 2.22"}, "to_the_nearest_other_copy_Å": "2.69 to 2.94", "mean_bader_charge_e": -0.84, "work_function_eV": 3.19, "largest_move_of_a_slab_atom_Å": 0.14, "structure_Å": "C 5.77 6.41 2.92; C 4.63 6.96 2.10; O 3.79 6.07 1.58; C 4.29 8.32 2.27; C 3.05 9.00 1.98; C 2.73 10.24 2.79; O 1.90 8.31 1.61; C 11.68 6.13 3.28; C 10.79 6.78 2.26; O 9.98 5.98 1.61; C 10.68 8.19 2.21; C 9.46 8.96 1.96; C 9.18 10.11 2.88; O 8.28 8.31 1.60; C 2.57 4.79 3.98; C 2.19 4.19 2.65; O 1.25 4.79 2.04; C 2.75 3.01 2.08; C 3.67 2.09 2.66; C 4.44 2.31 3.93; O 3.90 0.96 2.08; C 8.21 -0.56 3.57; C 8.51 0.42 2.46; O 9.74 0.46 2.09; C 7.51 1.29 1.93; C 7.87 2.74 1.69; C 8.63 3.37 2.85; O 6.63 3.44 1.52; C -0.23 1.97 4.27; C -0.18 1.73 2.78; O -0.89 2.54 2.10; C 0.53 0.66 2.15; C 1.37 -0.31 2.76; C 1.82 -0.29 4.20; O 1.82 -1.30 2.09"}}, {"copies": 6, "per_nm²": 3.8, "each_further_copy_eV": {"rev-vdW-DF2": 6.1, "r²SCAN+rVV10": 6.53, "optB88-vdW": 5.76, "RPBE": 9.33, "range": "3.57 eV, 52% of their mean size (0.77 eV without RPBE)", "signs": "agree"}, "mean_of_all_copies_eV": {"rev-vdW-DF2": 4.0, "r²SCAN+rVV10": 4.39, "optB88-vdW": 3.8, "RPBE": 6.84}, "in_rev-vdW-DF2": {"copies_by_their_bonds": {"C to 1 Ru; H to 1 Ru; O to 1 Ru (×2)": 2, "O to 1 Ru; O to 2 Ru": 1, "C to 1 Ru (×2); O to 2 Ru (×2)": 1, "C to 1 Ru (×2); O to 1 Ru; O to 2 Ru": 1, "C to 1 Ru (×2); O to 1 Ru (×2)": 1}, "bonds_to_the_slab_Å": {"C–Ru": "2.11 to 2.46", "H–Ru": "1.89 to 1.95", "O–Ru": "2.05 to 2.22"}, "to_the_nearest_other_copy_Å": "2.39 to 2.87", "mean_bader_charge_e": -0.77, "work_function_eV": 2.92, "largest_move_of_a_slab_atom_Å": 0.2, "structure_Å": "C 4.75 5.09 3.55; C 3.67 5.89 2.89; O 3.62 5.85 1.60; C 2.81 6.68 3.66; C 1.82 7.57 3.18; C 1.13 8.48 4.17; O 1.49 7.72 1.94; C 11.46 5.97 3.36; C 10.72 6.69 2.28; O 9.92 5.93 1.58; C 10.73 8.11 2.18; C 9.55 8.94 1.95; C 9.28 10.06 2.92; O 8.37 8.34 1.57; C 1.55 3.81 4.29; C 1.76 3.76 2.79; O 1.00 4.53 2.12; C 2.60 2.83 2.12; C 3.49 1.89 2.70; C 4.19 1.97 4.04; O 3.83 0.84 2.04; C 8.46 0.31 4.06; C 8.62 0.63 2.60; O 9.76 0.45 2.10; C 7.56 1.32 1.86; C 7.85 2.80 1.70; C 8.56 3.48 2.86; O 6.59 3.45 1.52; C -0.78 1.39 4.23; C -0.37 1.48 2.78; O -0.97 2.39 2.11; C 0.48 0.53 2.12; C 1.34 -0.40 2.74; C 1.72 -0.39 4.21; O 1.87 -1.37 2.09; C 6.31 8.26 3.92; C 5.76 8.00 2.55; O 6.22 7.07 1.86; C 4.60 8.78 2.11; C 4.57 10.21 2.13; C 3.39 10.92 2.75; O 5.72 10.88 2.04"}}, {"copies": 7, "per_nm²": 4.4, "each_further_copy_eV": {"rev-vdW-DF2": 7.67, "r²SCAN+rVV10": 8.12, "optB88-vdW": 7.58, "RPBE": 11.14, "range": "3.56 eV, 41% of their mean size (0.54 eV without RPBE)", "signs": "agree"}, "mean_of_all_copies_eV": {"rev-vdW-DF2": 4.53, "r²SCAN+rVV10": 4.92, "optB88-vdW": 4.34, "RPBE": 7.45}, "in_rev-vdW-DF2": {"copies_by_their_bonds": {"C to 1 Ru (×2); O to 1 Ru; O to 2 Ru": 4, "C to 1 Ru; H to 1 Ru; O to 1 Ru (×2)": 2, "O to 1 Ru": 1}, "bonds_to_the_slab_Å": {"C–Ru": "2.12 to 2.41", "H–Ru": "1.79 to 1.87", "O–Ru": "2.04 to 2.27"}, "to_the_nearest_other_copy_Å": "2.29 to 2.79", "mean_bader_charge_e": -0.73, "work_function_eV": 3.23, "largest_move_of_a_slab_atom_Å": 0.13, "structure_Å": "C 4.81 11.25 4.23; C 4.36 10.99 2.80; O 5.22 10.38 2.08; C 3.14 11.42 2.22; C 2.17 12.26 2.84; C 2.09 12.48 4.34; O 1.30 12.86 2.14; C 6.16 8.23 3.93; C 6.52 8.15 2.48; O 5.90 7.31 1.79; C 7.74 8.74 1.91; C 8.66 7.55 2.00; C 8.60 6.54 3.12; O 9.93 7.73 1.55; C 4.88 2.75 3.19; C 5.06 3.59 1.96; O 6.38 3.69 1.61; C 4.26 4.84 1.84; C 2.95 4.50 2.38; C 2.56 4.97 3.75; O 2.25 3.63 1.80; C 7.90 2.93 3.90; C 8.16 2.54 2.46; O 8.88 3.34 1.80; C 7.92 1.19 1.92; C 9.28 0.54 2.05; C 10.10 0.76 3.30; O 9.48 -0.70 1.53; C -0.47 7.27 2.95; C 0.47 7.37 1.77; O 1.29 6.22 1.63; C 1.29 8.66 1.78; C 2.51 8.49 2.58; C 2.47 8.45 4.09; O 3.62 8.31 2.04; C 9.87 10.44 6.05; C 9.28 10.59 4.65; O 8.03 10.56 4.58; C 10.06 10.76 3.46; C 11.44 10.72 3.30; C 12.37 10.46 4.46; O 12.05 10.85 2.17; C 0.73 1.92 4.04; C 0.30 1.96 2.60; O 0.82 1.06 1.87; C -0.67 2.85 2.03; C -1.23 4.02 2.62; C -1.28 4.29 4.10; O -1.78 4.90 1.87"}}], "denser_layers": "With 8 copies PET-MAD's relaxations left no such layer: two copies came within bonding distance (24 starts); a copy rose out of contact with the slab (7 starts); a copy broke up (1 start). DFT didn't try that count. Beyond 6 in the cell further copies bind over 3.5 eV more weakly than a lone one in rev-vdW-DF2, so those rows are forced packings. A real layer may saturate well before that.", "whether_the_methods_agree_on_further_copies": {"margin_eV": 0.05, "on_each_member's_sign": {"agree": 7, "disagree": 0}, "on_each_pair's_order": {"agree": 17, "disagree": 1, "too_close_to_tell": 3}}, "run_times": ["a search for a fragment's layers with the learned potential PET-MAD (222 atoms): 5,659 s on 16 vCPUs (AMD EPYC).", "anneals by molecular dynamics, and relaxations with a learned potential, and not DFT, 7 runs (110 to 194 atoms): 66 to 155 s each on one shared H100.", "relaxations with a learned potential, and not DFT, 7 runs (110 to 194 atoms): 2 to 3 s each on one shared H100.", "rev-vdW-DF2 relaxation of a slab in our DFT code, 30 runs (96 to 194 atoms): 107 to 2,024 s each on 16 vCPUs (AMD EPYC, Intel Xeon).", "rev-vdW-DF2 single point on a slab in our DFT code, with a search for lower electronic states, 9 runs (96 to 194 atoms): 41 to 2,175 s each on 16 vCPUs (AMD EPYC, Intel Xeon).", "r²SCAN+rVV10 single point on a slab in our DFT code, with a search for lower electronic states, 8 runs (96 to 194 atoms): 284 to 493 s each on 16 vCPUs (AMD EPYC, Intel Xeon).", "optB88-vdW single point on a slab in our DFT code, with a search for lower electronic states, 8 runs (96 to 194 atoms): 58 to 157 s each on 16 vCPUs (AMD EPYC, Intel Xeon).", "RPBE single point on a slab in our DFT code, with a search for lower electronic states, 8 runs (96 to 194 atoms): 48 to 302 s each on 16 vCPUs (AMD EPYC, Intel Xeon)."]}